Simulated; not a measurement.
{"formula": "TiAl", "space_group": "P4/mmm", "property": "relaxed structure and ground state", "method": {"name": "revPBE", "program": "dft", "in_general": "The crystal is relaxed with density functional theory in a plane-wave PAW code, using revPBE, a GGA functional, with spin. DFT starts from a learned potential's guess (PET-MAD or PET-OMat) where that lies near the starting structure, and from the starting structure too where the guess goes far. A few collinear magnetic orders are tried wherever a moment survives, and the relaxation keeps the starting symmetry unless such an order lowers it. All this is at 0 K, for perfectly ordered crystals, without zero-point energy, spin–orbit coupling, a Hubbard U or long-range dispersion forces."}, "structure": {"cell": {"a": 2.841, "c": 4.096}, "sites": [["Ti", "1a", 0, 0, 0], ["Al", "1d", 0.5, 0.5, 0.5]], "relaxed_in": "revPBE", "starting_structure": "a calculated one from the Materials Project", "before_relaxation": {"space_group": "P4/mmm", "cell": {"a": 2.811, "c": 4.066}, "sites": [["Ti", "1a", 0, 0, 0], ["Al", "1d", 0.5, 0.5, 0.5]]}}, "values": {"volume_Å3_per_atom": 16.53, "density_g_per_cm3": 3.76, "formation_energy_eV_per_atom": -0.4, "band_gap_eV": 0.0, "magnetic_order": "none"}, "notes_on_the_results": {"notes": ["Relaxed TiAl: space group P4/mmm, 2 atoms in the primitive cell, 16.53 Å³ per atom, 3.76 g/cm³", "Neighbours: Ti has 4 Ti at 2.84 Å and 8 Al at 2.87 Å [cuboctahedron]. Al has 4 Al at 2.84 Å and 8 Ti at 2.87 Å [cuboctahedron].", "Formation energy: −0.400 eV per atom, from hcp Ti (space group P6_3/mmc) and fcc Al (space group Fm-3m).", "Magnetism: no moments. No lower state came from starting with parallel or opposed spins. The first, coarse run had moments, which died in the relaxation.", "Band gap (revPBE): none, so it is a metal. The density of states at the Fermi level, averaged over about 0.1 eV, is 0.90 per eV per atom."]}, "run_times": {"this_calculation": ["revPBE single point, 10 runs: from 1 s (2 atoms, 1,620 k-points, light settings) to 18 s (4 atoms, 810 k-points, spin-polarised, light settings) on 4 vCPUs, summing to 73 s.", "revPBE relaxation, 3 runs (2 atoms): from 9 s (6,358 k-points, 4 steps) to 29 s (2,700 k-points, spin-polarised, 6 steps) on 4 vCPUs (AMD EPYC), summing to 60 s.", "revPBE single point with band energies (2 atoms, 1,280 k-points, bands at 531 k-points): 2 s on 4 vCPUs (AMD EPYC).", "Together these used 9.0 vCPU-minutes."]}}